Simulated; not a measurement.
{"formula": "Y2NbIr4Ge3", "space_group": "P-4m2", "property": "plasma frequency and Fermi velocity", "method": {"name": "r²SCAN", "program": "The DFT code and BoltzTraP2 26.3.1", "known_error": "In our tests on 28 metals, its plasma frequencies missed the measured ones by 13% in the median and were mostly too high, most of all in the magnets Fe and FeSn, at 1.7 and 2.6 times the measured."}, "notes": ["BoltzTraP2 interpolated the bands from 126 irreducible k-points. The sums over the Fermi surface are at 300 K, without spin–orbit coupling. The plasma frequency is Drude's, unscreened. All electrons are taken to have one mean free path λ, which isn't calculated. Correlations that make electrons heavier are left out."], "values": {"plasma_frequency_eV": 2.35, "rms_fermi_velocity_1e5_m_per_s": 2.66, "resistivity_times_mean_free_path_1e-16_ohm_m2": 26.1, "lowest_plasma_frequency_eV": 1.48, "highest_plasma_frequency_eV": 2.68, "resistivity_times_mean_free_path_along_best_axis_1e-16_ohm_m2": 20.4, "resistivity_times_mean_free_path_along_worst_axis_1e-16_ohm_m2": 58.0}, "structure": {"cell": {"a": 4.118, "c": 10.688}, "sites": [["Y", "2g", 0, 0.5, 0.2658], ["Nb", "1a", 0, 0, 0], ["Ir", "1c", 0.5, 0.5, 0.5], ["Ir", "1d", 0, 0, 0.5], ["Ir", "2g", 0, 0.5, 0.8574], ["Ge", "1b", 0.5, 0.5, 0], ["Ge", "2g", 0, 0.5, 0.6296]], "relaxed_in": "r²SCAN", "starting_structure": "a calculated one from the Alexandria database"}, "ground_state": {"method": "r²SCAN", "program": "dft", "energy_above_hull_meV_per_atom": 56, "magnetic_order": "none"}, "notes_on_the_results": {"notes": ["The plasma frequency is 2.68 eV in the ab plane and 1.48 along c, with a root mean square of 2.35. On their own k-mesh, these sums have 0.54 states per eV and atom at the Fermi level.", "The resistivity times λ is 20.4 × 10⁻¹⁶ Ω m² in the ab plane and 58.0 along c, with a harmonic mean of 26.1."]}, "run_times": {"this_property": ["r²SCAN single point with band energies (10 atoms, 256 k-points, bands at 50 k-points): 23 s on 4 vCPUs (AMD EPYC).", "r²SCAN single point with band energies, 2 runs (10 atoms, 256 k-points): 15 s (bands at 126 k-points) and 24 s (bands at 320 k-points) on 16 vCPUs (AMD EPYC).", "BoltzTraP2, band interpolation and Boltzmann transport, 2 runs (10 atoms, 6 bands): 3 s (50 irreducible k-points) and 3 s (126 irreducible k-points) on 4 vCPUs (Intel Xeon).", "Together these used 12 vCPU-minutes."]}}